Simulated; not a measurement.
{"formula": "Sr3ZnTa2O9", "space_group": "P-3m1", "property": "surface energy and band edges", "of": {"face": "(0 0 0 1)", "termination": "half a plane of Zn, with Sr at 1.12 Å beneath it as cut"}, "method": {"name": "r²SCAN on a slab, with HSE06 for the band edges that are marked so", "program": "dft", "known_error": "In our tests on ten faces, ionisation energies were on average 0.4 eV off in HSE06 and 0.8 in r²SCAN, and up to 1.1 and 1.7 too low (MgO), and seven faces' affinities 0.3 and 0.4 eV off on average, and up to 0.9 and 1.2; the surface energy is untested."}, "notes": ["The band edges are the crystal's own, and leave out the face's states in the gap.", "The cut leaves half of one plane on each side, and a face that ends in a whole plane can have very different values.", "The cut breaks 21.6 Sr–O (2.83 Å) and 10.8 Zn–O (2.06 Å) bonds per nm², for the two new faces together.", "The slab is bare and stoichiometric. A learned potential (PET-OMat) chose its cut and starting positions, from which r²SCAN relaxed it, with its middle held. A reconstruction may have been missed.", "The remaining notes are on the crystal's structure and ground state.", "In a wide-gap oxide of Ti, V, Nb, Ta, Mo or W, the gap in r²SCAN is typically 0 to 15% below the measured edge of absorption, by our tests.", "With spin–orbit coupling a gap in r²SCAN is usually too narrow, so it needn't be nearer the real one than the gap without."], "caution": "Some of these results are doubtful; see the notes after them.", "values": {"surface_energy_J_per_m2": null, "ionisation_energy_eV": 4.84, "electron_affinity_eV": 0.95, "ionisation_energy_hse06_eV": 5.61, "electron_affinity_hse06_eV": 0.61, "gap_at_face_eV": 3.31, "empty_surface_states_below_conduction_bottom_eV": 0.58, "tensile_surface_stress_averaged_over_directions_N_per_m": -0.8, "outer_atoms_move_out_from_slab_middle_A": {"Zn": -0.63}}, "structure": {"cell": {"a": 5.667, "c": 6.979}, "sites": [["Sr", "1a", 0, 0, 0], ["Sr", "2d", "1/3", "2/3", 0.3399], ["Zn", "1b", 0, 0, 0.5], ["Ta", "2d", "1/3", "2/3", 0.8228], ["O", "3e", 0.5, 0, 0], ["O", "6i", 0.1699, 0.8301, 0.6738]], "relaxed_in": "r²SCAN", "starting_structure": "a calculated one from the Materials Project", "slab": {"atoms": 90, "thickness_A": 20.9, "surface_cell": {"a": 5.67, "b": 9.82, "gamma": 90.0}}}, "ground_state": {"method": "r²SCAN", "program": "dft", "energy_above_hull_meV_per_atom": 0, "magnetic_order": "none"}, "notes_on_the_results": {"notes": ["Relaxed in a learned potential, the crystal would itself distort in this face's cell. That may have lowered the surface energy by up to 0.15 J/m², so it isn't given as a value. The slab's free planes may have distorted too, so its other values are less sure.", "The surface stress isn't converged with thickness: a thinner slab gives -1.2 N/m.", "The values leave out spin–orbit coupling, which takes the crystal's gap from 3.89 to 3.73 eV, and can move both band edges."]}, "run_times": {"this_property": ["The learned potential PET-OMat, first guess at the structure, which DFT may not use (15 atoms): 7 s on 4 vCPUs (Intel Xeon).", "The learned potential PET-OMat, screening and relaxations of candidate slabs, 3 runs (at most 128 atoms): from 4.1 min (1 face) to 13 min (13 faces) on 16 vCPUs, summing to 21 min.", "r²SCAN single point, 14 runs: from 10 s (30 atoms, 48 k-points) to 2.5 min (150 atoms, 6 k-points, cell with vacuum) on 16 vCPUs (AMD EPYC), summing to 15 min.", "r²SCAN single point, 3 runs (30 atoms): from 19 s (30 k-points) to 30 s (48 k-points) on 4 vCPUs (AMD EPYC), summing to 69 s.", "r²SCAN relaxation in a fixed cell, 8 runs (cell with vacuum): from 35 s (60 atoms, 6 k-points, 9 steps) to 3.9 min (150 atoms, 6 k-points, 11 steps) on 16 vCPUs (AMD EPYC), summing to 14 min.", "r²SCAN single point with band energies, 4 runs (cell with vacuum): from 74 s (90 atoms, 12 k-points, bands at 18 k-points) to 5.7 min (150 atoms, 6 k-points, bands at 17 k-points) on 16 vCPUs (AMD EPYC), summing to 17 min.", "r²SCAN single point with band energies (15 atoms, 36 k-points, bands at 1 k-point): 6 s on 4 vCPUs (AMD EPYC).", "HSE06 single point with band energies (15 atoms, 36 k-points, bands at 4 k-points): 18 s on 16 vCPUs (AMD EPYC).", "HSE06 single point, 3 runs (cell with vacuum): from 91 s (60 atoms, 6 k-points) to 3.1 min (90 atoms, 4 k-points) on 16 vCPUs (AMD EPYC), summing to 7.5 min.", "Together these used 20 vCPU-hours.", "These runs were for 4 cuts of its faces together."]}}